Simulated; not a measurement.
{"formula": "LiSr2PaS5", "space_group": "Cmc2_1", "property": "electric field gradients and quadrupole couplings", "method": {"name": "r²SCAN+rVV10", "program": "dft", "known_error": "In our tests on 74 crystals, 83 quadrupole couplings of various elements lay typically 10% from the measured ones, and within 25% four times in five, though small ones can be far off."}, "notes": ["The gradients are for atoms at rest. Vzz is the tensor's principal value of largest size. A coupling is the size of eQVzz/h, for the isotope's tabulated quadrupole moment Q (Stone, IAEA, INDC(NDS)-0833, 2021). A site's number counts its element's sites in the structure's order. The gradients are calculated with harder PAW data than usual, which can change the gradients at elements other than Pa by about a tenth.", "Spin–orbit coupling is left out, which can move the gradients at and beside Pa. In our tests it moved some heavy elements' by next to nothing, and Bi's in Bi₂Se₃ by over half.", "The remaining notes are on the crystal's structure and ground state.", "Few compounds of Pa have been made, so a missing competing phase is likelier than usual.", "The gap in r²SCAN+rVV10 is typically 20 to 30% too narrow, by our tests.", "With spin–orbit coupling a gap in r²SCAN+rVV10 is usually too narrow, so it needn't be nearer the real one than the gap without."], "caution": "Some of these results are doubtful; see the notes after them.", "structure": {"cell": {"a": 4.095, "b": 16.976, "c": 12.446}, "sites": [["Li", "4a", 0, 0.0484, 0], ["Sr", "4a", 0, 0.3816, 0.1387], ["Sr", "4a", 0, 0.4044, 0.7714], ["Pa", "4a", 0, 0.289, 0.4322], ["S", "4a", 0, -0.0006, 0.1741], ["S", "4a", 0, 0.1365, 0.4484], ["S", "4a", 0, 0.1994, 0.071], ["S", "4a", 0, 0.2208, 0.7891], ["S", "4a", 0, 0.4356, 0.4001]], "relaxed_in": "r²SCAN+rVV10", "starting_structure": "a calculated one from the Alexandria database"}, "values": {"sites": {"Li": {"Vzz_1e21_V_per_m2": 0.162, "asymmetry": 0.78, "isotope": "7Li", "quadrupole_coupling_size_MHz": 0.157, "highest_NQR_line_MHz": 0.086}, "Sr1": {"Vzz_1e21_V_per_m2": 5.09, "asymmetry": 0.05, "isotope": "87Sr", "quadrupole_coupling_size_MHz": 37.5, "highest_NQR_line_MHz": 6.25}, "Sr2": {"Vzz_1e21_V_per_m2": 6.69, "asymmetry": 0.42, "isotope": "87Sr", "quadrupole_coupling_size_MHz": 49.4, "highest_NQR_line_MHz": 8.11}, "Pa": {"Vzz_1e21_V_per_m2": 27.4, "asymmetry": 0.49, "Vzz_axis": "at 89° to its shortest bond (to S)"}, "S1": {"Vzz_1e21_V_per_m2": -0.74, "asymmetry": 0.81, "isotope": "33S", "quadrupole_coupling_size_MHz": 1.25, "highest_NQR_line_MHz": 0.689}, "S2": {"Vzz_1e21_V_per_m2": 1.81, "asymmetry": 0.97, "isotope": "33S", "quadrupole_coupling_size_MHz": 3.03, "highest_NQR_line_MHz": 1.73}, "S3": {"Vzz_1e21_V_per_m2": -0.35, "asymmetry": 0.91, "isotope": "33S", "quadrupole_coupling_size_MHz": 0.594, "highest_NQR_line_MHz": 0.335}, "S4": {"Vzz_1e21_V_per_m2": -2.05, "asymmetry": 0.3, "isotope": "33S", "quadrupole_coupling_size_MHz": 3.43, "highest_NQR_line_MHz": 1.74}, "S5": {"Vzz_1e21_V_per_m2": 2.57, "asymmetry": 0.49, "isotope": "33S", "quadrupole_coupling_size_MHz": 4.32, "highest_NQR_line_MHz": 2.24}}}, "ground_state": {"method": "r²SCAN+rVV10", "program": "dft", "energy_above_hull_meV_per_atom": 21, "magnetic_order": "none"}, "notes_on_the_results": {"notes": ["Where the asymmetry is near 1, Vzz's sign and axis say little."]}, "run_times": {"this_property": ["r²SCAN+rVV10 single point with electric field gradients (18 atoms, 120 k-points, 800 eV cutoff): 54 s on 16 vCPUs (Intel Xeon)."]}}